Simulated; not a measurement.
{"formula": "CsBiHgCl6", "space_group": "P312", "property": "effective masses", "method": {"name": "r²SCAN+rVV10 without spin–orbit coupling or phonons, as the bare bands' conductivity masses, averaged over each edge's carriers at 300 K", "program": "The DFT code and BoltzTraP2 26.3.1"}, "notes": ["A carrier's mass is the harmonic mean over directions.", "The distance to the next band is the least at one k-point, among the states within 0.1 eV of the edge.", "A density-of-states mass gives the effective density of states at 300 K, and can lie under the conductivity mass where a band isn't parabolic.", "Spin–orbit coupling on its heavy atoms can change the masses markedly.", "Coordinates of k are in the reciprocal axes of the conventional cell."], "caution": "Some of these results are doubtful; see the notes after them.", "values": {"electron_mass_mₑ": 1.3, "electron_masses_by_direction_mₑ": {"in the ab plane": 1.3, "along c": 1.3}, "electron_density_of_states_mass_mₑ": 1.2, "effective_density_of_conduction_states_at_300_K_per_cm3": 3.3e+19, "conduction_bottom_at": "Γ", "distance_to_the_next_conduction_band_eV": 1.16, "hole_mass_mₑ": 30, "hole_masses_by_direction_mₑ": {"in the ab plane": 36, "along c": 22}, "hole_density_of_states_mass_mₑ": 23, "effective_density_of_valence_states_at_300_K_per_cm3": 2.8e+21, "valence_top_at": "near k = (0.67, −0.33, 0.47)", "distance_to_the_next_valence_band_eV": 0.08}, "structure": {"cell": {"a": 7.022, "c": 7.468}, "sites": [["Cs", "1a", 0, 0, 0], ["Bi", "1d", "1/3", "2/3", 0.5], ["Hg", "1f", "2/3", "1/3", 0.5], ["Cl", "6l", 0.3813, 0.0045, 0.7103]], "relaxed_in": "r²SCAN+rVV10", "starting_structure": "a calculated one from the Alexandria database"}, "ground_state": {"method": "r²SCAN+rVV10", "program": "dft", "energy_above_hull_meV_per_atom": 53, "magnetic_order": "none"}, "notes_on_the_results": {"notes": ["With spin–orbit coupling the conduction bottom is at a point near k = (0.33, 0.33, 0.25), so the electrons' masses may differ from these.", "The remaining notes are on the crystal's structure and ground state.", "Spin–orbit coupling narrows the gap in r²SCAN+rVV10 little, if at all. In our tests on such compounds of Pb, Bi or Po, that gap was typically 20 to 30% narrower than HSE06's, which may itself be too wide."], "on_the_method": {"known_error": "We have no test on bands as narrow as its holes', whose masses depend strongly on the functional, and whose real carriers often hop as small polarons."}}, "run_times": {"this_property": ["r²SCAN+rVV10 single point with band energies, 3 runs (9 atoms, 48 k-points): from 8 s (bands at 1 k-point) to 19 s (bands at 33 k-points) on 4 vCPUs, summing to 42 s.", "r²SCAN+rVV10 single point with band energies, 3 runs (9 atoms, 48 k-points): from 9 s (bands at 104 k-points) to 25 s (bands at 320 k-points) on 16 vCPUs (Intel Xeon), summing to 50 s.", "BoltzTraP2, band interpolation and Boltzmann transport (9 atoms, 4 bands, 119 irreducible k-points): 2 s on 4 vCPUs (AMD EPYC).", "Together these used 16 vCPU-minutes."]}}